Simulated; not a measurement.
{"material": "amorphous SiO₂/largely crystalline HfO₂ with an oxide layer of 75% Sm and 25% Ta", "family": "dipole layers between amorphous silica and largely crystalline hafnia", "design": {"dopant": "Sm", "codopant": "Ta", "share": 25}, "added_cations_1e14_per_cm2": {"Sm": 5.44, "Ta": 1.81}, "method": "Learned potentials made this structure. NEP89 quenched the two films, and PET-MAD relaxed them, and then, with every mass set to 25 u, melted the middle of the stack at 5000 K, held it at 3200 K for 4.5 ps, cooled it to 1400 K in 9 ps and then to 100 K, and relaxed it. r²SCAN in our DFT code at 500 eV (PAW, Γ point, dipole correction) then relaxed it for up to 12 steps, towards 0.12 eV/Å. Atoms tagged 0 stayed where the potentials put them, and those tagged 2 moved as one body. The undoped stacks' and crystalline oxides' values were calculated beforehand in our DFT code, with the same PAW files. A threshold shift is the vacuum step of a blank, which is the same stack with a layer of HfO₂, less this stack's. The learned potential is poor for open 4f shells, so it melted Y in place of Sm, and only the DFT relaxation tells the two apart. There Sm is trivalent, with its 4f electrons held in the core, so their levels are left out of the gap.", "check_against_measurements": "This method missed its check: for six elements, differences between mean shifts were 0.32 V off, where 0.25 was allowed and predicting no change gives 0.44. That supports a large change's direction, and not its size. The other quantities are unchecked. No measured shift was compared for Sm.", "limits": "There is no silicon channel, gate metal or fixed charge, and the layer was put at the interface by hand. The potentials have no explicit long-range electrostatics. PET-MAD's energies favour large dipoles more than r²SCAN's do, so it probably exaggerates differences between layers. The slab's free faces can set its gap. The melt's height is fixed by an assumed volume for each oxide, which the added thickness mostly repeats.", "note": "This is one small glass. Its step scatters from glass to glass by 0.6 to 1.2 V, depending on the layer, so only the mean of many is a prediction. A state's shares are as our DFT code divides it among the atoms, and another division would give other shares.", "caution": "Some of these results are doubtful; see the notes after them.", "zero_of_the_shifts": "The blank only adds HfO₂ to HfO₂, which should shift nothing, yet its vacuum step lies 0.26 ± 0.05 V from that of the stack with no layer, for an unknown cause. So the zero of these shifts is unsure by about that much, and those from the blank were mostly more negative than the measured ones.", "threshold_shift_of_all_cells_V": {"mean": -0.351, "standard_error": 0.07, "cells": 128, "mean_from_the_stack_with_no_layer": -0.087}, "r2SCAN": {"vacuum_step_hafnia_less_silica_eV": -1.675, "slab_gap_eV": 4.132, "highest_filled_state_shares": {"O": 0.95, "Si": 0.03, "Hf": 0.01, "Sm": 0.01, "Ta": 0.0}, "lowest_empty_state_shares": {"O": 0.39, "Si": 0.0, "Hf": 0.18, "Sm": 0.02, "Ta": 0.42}, "threshold_shift_V": 1.127, "largest_force_left_eV_per_angstrom": 0.261, "dopants": {"Sm": {"effective_coordination_number": 5.33, "oxygen_bond_angstrom": 2.333, "share_of_its_oxygens_on_Si": 0.33, "share_of_its_oxygens_on_Hf": 0.58}, "Ta": {"effective_coordination_number": 5.23, "oxygen_bond_angstrom": 1.949, "share_of_its_oxygens_on_Si": 0.36, "share_of_its_oxygens_on_Hf": 0.55}}, "Si_O_Si_bridges": 41, "oxygens_on_one_Si": 14, "O_O_bonds": 0}, "structure_from_the_learned_potentials": {"cell_angstrom": [10.5, 10.5, 30.0], "elements": "O O Si Si O O O O O Si O O O Si Si Si O O Si O Si O O Si O Si O Si O O O O O O O Si Si O Si O Si Si Si O O O Si Si O Si O O O O Si O O Si O O O O O O Si O O O O O Si O Hf O O O O Hf Hf Hf O O O O O Hf O Hf O Hf O O O O Hf Hf O O Hf O O O Hf Hf Hf O O O O Hf O O Hf O O Hf Hf O O O O O O O O Hf O Hf O O O O Hf O O O Hf Hf O Hf O O Hf O Sm O O Sm O Sm Ta O O O Sm O Sm O O O Ta O O O Sm O", "tags": "0101110001010011111010110011101101100000001000010100000110111011010100112212122211112121211122221212111212221122211211221221111211121221222112121111111111111111111111", "positions_angstrom": [[4.548, 9.423, 6.489], [9.058, 5.939, 10.308], [1.286, 8.733, 9.098], [0.674, 0.898, 10.13], [1.481, 6.644, 12.86], [3.701, 0.353, 10.562], [8.358, 1.677, 8.659], [8.595, 7.397, 7.952], [8.01, 4.345, 7.764], [4.456, 6.749, 10.467], [7.079, 8.586, 5.999], [9.695, 0.518, 10.709], [4.397, 6.359, 8.876], [4.321, 5.8, 7.379], [3.846, 9.674, 11.67], [0.863, 2.942, 12.448], [7.074, 9.849, 14.316], [9.805, 3.609, 9.494], [10.036, 4.67, 10.667], [0.946, 1.65, 8.641], [9.36, 7.267, 9.399], [2.76, 8.645, 8.41], [5.966, 1.314, 9.888], [2.536, 5.242, 16.466], [8.089, 6.135, 5.773], [7.242, 4.876, 6.42], [5.088, 10.041, 12.7], [4.375, 1.666, 9.93], [3.657, 5.604, 15.406], [6.336, 0.711, 5.517], [4.082, 8.295, 10.843], [3.448, 5.8, 11.264], [6.229, 2.314, 7.556], [2.697, 9.661, 12.802], [10.031, 8.325, 15.42], [0.662, 1.818, 7.03], [0.393, 9.435, 6.423], [3.767, 2.085, 8.491], [6.037, 2.273, 5.959], [2.039, 2.406, 6.454], [8.977, 3.139, 8.228], [6.831, 1.205, 8.557], [9.023, 9.674, 11.359], [0.237, 0.528, 6.124], [6.647, 10.227, 7.936], [4.456, 2.57, 5.818], [3.451, 2.866, 7.073], [6.646, 0.035, 12.945], [1.895, 8.942, 5.981], [2.015, 5.476, 11.922], [9.952, 2.892, 6.945], [6.951, 3.549, 5.447], [3.434, 4.455, 7.356], [9.718, 8.455, 5.83], [8.378, 7.651, 6.365], [4.319, 2.879, 10.993], [1.057, 5.194, 10.63], [3.227, 8.516, 6.836], [7.481, 10.018, 11.674], [9.994, 3.789, 12.053], [1.279, 1.929, 11.227], [3.613, 6.975, 6.509], [7.204, 6.321, 13.437], [5.932, 6.472, 11.085], [6.135, 9.835, 6.438], [8.909, 8.565, 10.196], [0.512, 7.299, 9.274], [6.668, 1.653, 12.914], [0.296, 9.447, 8.036], [5.799, 5.492, 6.813], [6.455, 5.489, 12.273], [1.344, 9.864, 10.251], [1.426, 0.172, 23.023], [5.261, 8.927, 22.544], [3.764, 6.265, 19.703], [0.058, 0.176, 24.496], [1.161, 9.151, 18.675], [9.263, 1.922, 24.123], [1.426, 7.173, 23.022], [9.263, 8.921, 24.126], [3.718, 1.795, 18.846], [6.28, 2.253, 18.708], [3.59, 8.867, 19.209], [8.87, 2.2, 18.778], [5.306, 7.176, 24.502], [4.744, 2.381, 16.999], [8.118, 0.172, 24.552], [2.393, 3.607, 19.315], [2.538, 1.922, 22.74], [5.266, 5.371, 20.457], [3.94, 0.24, 20.824], [6.444, 8.925, 18.812], [0.059, 7.175, 24.497], [8.118, 3.673, 24.55], [4.011, 8.921, 24.127], [6.675, 7.173, 23.028], [10.348, 0.919, 16.534], [0.011, 5.428, 22.539], [0.282, 9.529, 16.758], [7.786, 1.923, 22.74], [6.174, 7.186, 20.889], [6.515, 3.592, 20.892], [1.006, 2.372, 15.742], [1.426, 3.673, 23.022], [2.261, 7.231, 18.987], [8.118, 7.172, 24.553], [5.307, 0.174, 24.501], [7.787, 5.424, 22.739], [1.096, 3.606, 20.945], [5.109, 1.917, 20.429], [7.789, 8.922, 22.74], [5.307, 3.674, 24.502], [4.01, 5.422, 24.128], [1.145, 7.321, 20.777], [9.164, 0.167, 20.411], [4.011, 1.921, 24.129], [2.54, 0.171, 19.42], [2.832, 1.862, 16.094], [0.012, 8.927, 22.54], [5.26, 5.427, 22.545], [9.066, 3.705, 20.77], [0.058, 3.674, 24.495], [2.866, 3.673, 24.55], [3.287, 4.217, 17.595], [5.958, 3.602, 16.138], [10.241, 1.929, 20.406], [3.961, 3.677, 20.571], [6.676, 0.172, 23.029], [6.441, 0.253, 20.753], [4.184, 2.136, 13.738], [9.138, 7.22, 20.275], [2.866, 0.172, 24.551], [10.192, 8.934, 20.262], [0.011, 1.927, 22.538], [2.54, 8.923, 22.736], [1.169, 0.146, 20.885], [9.262, 5.422, 24.124], [6.674, 3.673, 23.028], [5.26, 1.928, 22.544], [10.226, 5.471, 20.398], [8.948, 5.109, 18.714], [2.865, 7.172, 24.55], [5.261, 9.016, 20.382], [2.538, 5.423, 22.738], [5.77, 5.51, 15.332], [1.236, 5.32, 19.116], [6.443, 5.162, 18.845], [3.737, 0.244, 14.765], [1.906, 9.618, 15.576], [7.692, 0.233, 18.713], [7.78, 3.705, 19.287], [9.167, 9.055, 18.243], [9.684, 9.043, 12.698], [1.225, 4.32, 16.073], [8.104, 8.025, 14.489], [5.208, 4.817, 13.237], [1.07, 8.511, 13.701], [6.931, 4.06, 11.734], [0.67, 2.126, 13.832], [7.194, 7.012, 16.256], [5.337, 2.976, 12.585], [2.052, 4.028, 12.689], [5.157, 0.624, 16.362], [1.22, 1.918, 18.981], [7.708, 7.143, 18.348], [2.086, 6.697, 17.108]]}, "structure_after_r2SCAN": {"cell_angstrom": [10.5, 10.5, 30.0], "elements": "O O Si Si O O O O O Si O O O Si Si Si O O Si O Si O O Si O Si O Si O O O O O O O Si Si O Si O Si Si Si O O O Si Si O Si O O O O Si O O Si O O O O O O Si O O O O O Si O Hf O O O O Hf Hf Hf O O O O O Hf O Hf O Hf O O O O Hf Hf O O Hf O O O Hf Hf Hf O O O O Hf O O Hf O O Hf Hf O O O O O O O O Hf O Hf O O O O Hf O O O Hf Hf O Hf O O Hf O Sm O O Sm O Sm Ta O O O Sm O Sm O O O Ta O O O Sm O", "tags": "0101110001010011111010110011101101100000001000010100000110111011010100112212122211112121211122221212111212221122211211221221111211121221222112121111111111111111111111", "positions_angstrom": [[4.548, 9.423, 6.489], [9.089, 5.962, 10.302], [1.286, 8.733, 9.098], [0.702, 0.917, 10.121], [1.392, 6.63, 12.73], [3.572, 0.462, 10.534], [8.358, 1.677, 8.659], [8.595, 7.397, 7.952], [8.01, 4.345, 7.764], [4.476, 6.859, 10.416], [7.079, 8.586, 5.999], [9.709, 0.562, 10.699], [4.397, 6.359, 8.876], [4.321, 5.8, 7.379], [3.884, 9.778, 11.607], [0.942, 3.017, 12.386], [6.68, 10.304, 14.385], [9.8, 3.61, 9.494], [10.089, 4.702, 10.618], [0.946, 1.65, 8.641], [9.365, 7.294, 9.397], [2.76, 8.645, 8.41], [5.945, 1.268, 9.881], [2.395, 5.876, 16.264], [8.089, 6.135, 5.773], [7.242, 4.876, 6.42], [5.24, 10.3, 12.334], [4.373, 1.711, 9.934], [3.376, 6.383, 15.096], [6.336, 0.711, 5.517], [4.097, 8.408, 10.764], [3.489, 5.926, 11.248], [6.229, 2.314, 7.556], [2.937, 9.679, 12.911], [10.031, 8.813, 15.378], [0.662, 1.818, 7.03], [0.393, 9.435, 6.423], [3.767, 2.085, 8.491], [6.037, 2.273, 5.959], [2.039, 2.406, 6.454], [8.977, 3.139, 8.228], [6.831, 1.205, 8.557], [9.247, 9.667, 11.399], [0.237, 0.528, 6.124], [6.647, 10.227, 7.936], [4.456, 2.57, 5.818], [3.451, 2.866, 7.073], [6.677, 0.296, 12.848], [1.895, 8.942, 5.981], [2.046, 5.516, 11.817], [9.952, 2.892, 6.945], [6.951, 3.549, 5.447], [3.434, 4.455, 7.356], [9.718, 8.455, 5.83], [8.378, 7.651, 6.365], [4.428, 2.945, 10.988], [1.133, 5.157, 10.506], [3.227, 8.516, 6.836], [7.78, 9.888, 12.092], [10.076, 3.875, 12.033], [1.31, 1.952, 11.209], [3.613, 6.975, 6.509], [7.241, 6.652, 13.328], [5.979, 6.638, 10.982], [6.135, 9.835, 6.438], [8.926, 8.588, 10.239], [0.512, 7.299, 9.274], [6.936, 1.854, 12.555], [0.296, 9.447, 8.036], [5.799, 5.492, 6.813], [6.55, 5.738, 12.201], [1.327, 9.86, 10.26], [1.256, 0.927, 22.855], [5.091, 9.681, 22.376], [3.676, 6.996, 19.398], [-0.112, 0.931, 24.328], [1.033, 9.834, 18.572], [9.093, 2.677, 23.956], [1.256, 7.927, 22.854], [9.093, 9.676, 23.958], [3.596, 2.538, 18.705], [6.147, 3.076, 18.61], [3.455, 9.607, 19.039], [8.746, 2.977, 18.594], [5.136, 7.93, 24.334], [4.737, 3.021, 16.924], [7.948, 0.927, 24.384], [2.275, 4.344, 19.136], [2.368, 2.677, 22.572], [5.126, 6.127, 20.281], [3.771, 0.991, 20.67], [6.292, 9.632, 18.648], [-0.111, 7.93, 24.329], [7.948, 4.428, 24.383], [3.84, 9.676, 23.959], [6.505, 7.927, 22.86], [10.36, 1.506, 16.425], [-0.159, 6.183, 22.371], [0.263, 10.105, 16.632], [7.616, 2.678, 22.572], [6.008, 7.937, 20.733], [6.374, 4.362, 20.754], [1.14, 2.82, 15.637], [1.256, 4.427, 22.855], [2.121, 7.939, 18.793], [7.947, 7.926, 24.385], [5.136, 0.929, 24.333], [7.617, 6.178, 22.571], [0.968, 4.348, 20.759], [4.971, 2.662, 20.293], [7.619, 9.677, 22.572], [5.137, 4.429, 24.334], [3.84, 6.177, 23.96], [1.039, 8.016, 20.606], [9.011, 0.915, 20.185], [3.841, 2.676, 23.961], [2.405, 0.901, 19.265], [2.983, 2.289, 15.994], [-0.158, 9.682, 22.372], [5.09, 6.182, 22.377], [8.928, 4.434, 20.651], [-0.112, 4.429, 24.327], [2.696, 4.428, 24.383], [3.23, 4.924, 17.376], [5.928, 4.236, 16.039], [10.091, 2.644, 20.216], [3.824, 4.443, 20.396], [6.505, 0.926, 22.861], [6.269, 1.004, 20.58], [4.636, 2.346, 13.847], [9.023, 7.952, 20.16], [2.696, 0.927, 24.383], [10.029, 9.698, 20.098], [-0.159, 2.682, 22.37], [2.369, 9.678, 22.568], [1.01, 0.902, 20.712], [9.092, 6.177, 23.957], [6.504, 4.428, 22.86], [5.09, 2.683, 22.376], [10.122, 6.206, 20.243], [8.869, 5.831, 18.579], [2.695, 7.927, 24.382], [5.125, 9.772, 20.212], [2.368, 6.178, 22.57], [5.614, 6.14, 15.16], [1.126, 6.043, 18.94], [6.327, 5.886, 18.69], [4.106, 0.454, 14.926], [2.032, 10.081, 15.708], [7.452, 0.989, 18.234], [7.668, 4.45, 19.163], [9.068, 9.756, 18.045], [10.071, 9.08, 12.643], [1.202, 4.812, 15.849], [8.142, 8.531, 14.238], [5.291, 5.046, 13.113], [1.368, 8.426, 13.919], [7.092, 4.307, 11.718], [0.773, 2.288, 13.812], [7.054, 7.673, 16.025], [5.546, 3.185, 12.49], [2.173, 4.068, 12.581], [5.476, 1.24, 16.664], [1.102, 2.661, 18.792], [7.614, 7.853, 18.154], [1.875, 7.317, 16.899]]}, "notes_on_the_results": {"known_limit": "Where our DFT code holds a lanthanide's 4f shell in the core, it uses pslibrary's PAW files with an added f projector. That projector was set by agreement with VASP, so a repeat in VASP isn't wholly independent. "}, "run_times": ["melt and quench of 2 cells with the learned potential PET-MAD, 64 runs (166 atoms): 3,091 to 5,809 s each on 4 vCPUs (AMD EPYC, Intel Xeon).", "r²SCAN relaxation in our DFT code, 128 runs (166 atoms): 147 to 1,119 s each on 16 vCPUs (AMD EPYC, Intel Xeon).", "HSE06 single point in our DFT code, 4 runs (166 atoms): 480 to 665 s each on 16 vCPUs (AMD EPYC)."]}